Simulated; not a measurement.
{"formula": "NiIr2", "space_group": "Cm", "property": "orbital make-up of the electronic states", "method": {"name": "r²SCAN, with Löwdin's projections of the states", "program": "our DFT code", "known_error": "In our tests on 61 crystals, our DFT code and VASP agreed within 0.05 eV on a centre and 1 point on a share nine times in ten, but another choice of orbitals often changes a share by 10 to 60% of itself, and typically moves a centre by 0.1 eV, or by 0.3 for an early metal's d and 0.7 for a metal's p."}, "notes": ["Our DFT code projects the states on free atoms' orbitals, made orthogonal by Löwdin's method, and our own script averages over energy, so counts and shares are approximate.", "A shell's centre is the mean energy of the middle 80% of its filled states, over all its element's atoms, and its marks are the means around their 10% and 90% points. Its count includes its share of the bonds, so a formally empty shell has one too.", "Energies are from the Fermi level, and states are counted down to −12 eV. A shell may have gaps between its marks, so its centre is a mean and needn't be a level. Weight in a distant band can pull a mark far out, and the centre too.", "Densities of states are of both spins, and are converged to about 5%, except beside narrow peaks and in dips. Those at the Fermi level are averaged over about 0.1 eV, so beside a steep edge they take in its tail.", "The rest of the states lies in shells that aren't named, such as most elements' outer s, or in no orbital, as between the atoms. Most metals' empty p shells aren't projected on, so their neighbours' counts and shares take in part of that weight.", "These states are calculated without spin–orbit coupling, which would split Ir 5d.", "The remaining notes are on the crystal's structure and ground state.", "r²SCAN can give a metal moments that are too large, or that the real one lacks, and can choose the wrong order."], "structure": {"cell": {"a": 9.676, "b": 2.698, "c": 6.297, "beta": 103.99}, "sites": [["Ni", "2a", 0, 0, 0], ["Ni", "2a", 0.3361, 0, 0.6748], ["Ir", "2a", 0.058, 0, 0.6207], ["Ir", "2a", 0.3907, 0, 0.2799], ["Ir", "2a", 0.6679, 0, 0.3378], ["Ir", "2a", 0.7225, 0, 0.9465]], "relaxed_in": "r²SCAN", "starting_structure": "a calculated one from the Alexandria database"}, "values": {"filled_shells": {"Ni 3d": {"electrons_per_atom": 8.7, "centre_eV": -2.2, "lower_mark_eV": -4.3, "upper_mark_eV": -0.5}, "Ir 5d": {"electrons_per_atom": 7.9, "centre_eV": -3.91, "lower_mark_eV": -6.7, "upper_mark_eV": -0.9}}, "states_at_the_fermi_level_per_eV_per_atom": 1.07, "mean_states_per_eV_per_atom_in_ranges_from_the_fermi_level": {"−1.5 to 0 eV": 1.24, "−0.3 to 0 eV": 1.2, "0 to 0.3 eV": 1.01, "0 to 1.5 eV": 0.9}, "shares_at_the_fermi_level_percent": {"Ir 5d": 54, "Ni 3d": 40, "the rest": 6}, "states_at_the_fermi_level_per_eV_per_atom_of_its_element": {"Ni 3d": 1.29, "Ir 5d": 0.88}}, "ground_state": {"method": "r²SCAN", "program": "our DFT code", "energy_above_hull_meV_per_atom": 71, "magnetic_order": "ferromagnetic"}, "notes_on_the_results": {"notes": ["Within 1.5 eV of the Fermi level the density of states, per eV and atom and averaged over about 0.1 eV, is highest (1.36) at the lower end of that range. Within 1.5 eV of the Fermi level it is lowest (0.42) at the upper end of that range.", "The remaining notes are on the crystal's structure and ground state.", "Another structure of this formula, one from Alexandria in space group Immm, lies 64 meV per atom below the crystal."]}, "run_times": {"this_property": ["Our DFT code, r²SCAN single point with density of states (6 atoms, 1,176 k-points, 6,875-point k-mesh for the density of states, spin-polarised): 5.6 min on 16 vCPUs (Intel Xeon)."]}}